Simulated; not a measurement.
{"formula": "LaMg5Cu2", "space_group": "Immm", "property": "Bader charges", "method": {"name": "r²SCAN, with Bader's analysis of the density", "program": "our DFT code", "known_error": "In our tests on over 100 crystals, our DFT code's and VASP's mean charges of an element differed by 0.01 e in the median, and by about 0.3 e at most, in perchlorates, where our DFT code's match a calculation with all the electrons."}, "notes": ["Sites are numbered by element in the order of the structure's list, and are given only where an element's atoms differ by 0.05 e or more.", "A Bader charge is not an oxidation state: in a salt it's usually smaller, and in an alloy it also counts how the atoms share the space.", "Our own script averages the atoms' charges, and gives any maximum of the density on a bond between two like atoms of a non-metal or metalloid to those atoms.", "Electrons between the atoms, as in an electride, count as an atom's unless the density has a maximum there."], "structure": {"cell": {"a": 4.218, "b": 8.088, "c": 10.203}, "sites": [["La", "2a", 0, 0, 0], ["Mg", "2d", 0.5, 0, 0.5], ["Mg", "8l", 0, 0.1877, 0.3408], ["Cu", "4j", 0.5, 0, 0.2391]], "relaxed_in": "r²SCAN", "starting_structure": "a calculated one from the Alexandria database"}, "values": {"mean_charges_e": {"La": 1.36, "Mg": 1.05, "Cu": -3.31}, "charges_of_unlike_sites_e": {"Mg1": 1.0, "Mg2": 1.06}, "mean_basin_volumes_Å3": {"La": 27.0, "Mg": 11.8, "Cu": 44.0}}, "ground_state": {"method": "r²SCAN", "program": "our DFT code", "energy_above_hull_meV_per_atom": 25, "magnetic_order": "none"}, "run_times": {"this_property": ["Our DFT code, r²SCAN single point with Bader charges (8 atoms, 540 k-points): 26 s on 4 vCPUs (AMD EPYC)."]}}